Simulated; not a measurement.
{"formula": "Tl3SiTe3", "space_group": "P-1", "property": "relaxed structure and formation energy", "method": {"name": "r²SCAN+rVV10", "program": "our DFT code", "known_error": "On compounds with a large volume per atom in our tests, it missed measured formation enthalpies by 0.06 eV per atom and volumes by 1.7% on average. Its competing phases and elements may have used any of our builds. Put on one zero, their energies agreed within 0.13 meV per atom in nine of ten, but about one magnetic run in fifty ended in another state."}, "notes": ["A learned potential took the relaxation's first steps, and DFT finished it. No distortion of lower symmetry was looked for, except any that an order of spins or orbitals brings, so the crystal may be unstable against one.", "The values with spin–orbit coupling rest on a further run, with no atom moved. All the others leave it out. In our tests on six compounds, our DFT code and VASP differed by 0.01 eV per atom on average in the coupling's effect on the formation energy.", "The hull is built from a list of measured and predicted phases of these elements, in the same method. Most of those were relaxed by a learned potential and then loosely by DFT, which in a few left the potential's cell as it was.", "Without spin–orbit coupling, which lowers free atoms of Tl, Pb, Bi and Po, the cohesive energy is too high.", "A label such as Tl1 counts that element's sites, in the structure's order.", "The formation energy is relative to hcp Tl, diamond Si and trigonal Te.", "Our list of phases has no other structure of this formula, so none was compared.", "Without spin–orbit coupling, a narrow gap in r²SCAN+rVV10 of a compound of Sb, Te, Hg or Tl can be too wide as well as too narrow.", "With spin–orbit coupling a gap in r²SCAN+rVV10 is usually too narrow, so it needn't be nearer the real one than the gap without."], "caution": "Some of these results are doubtful; see the notes after them.", "structure": {"cell": {"a": 9.419, "b": 9.668, "c": 10.489, "alpha": 89.21, "beta": 83.99, "gamma": 79.21}, "sites": [["Tl", "2i", 0.0121, 0.3829, 0.358], ["Tl", "2i", 0.1429, 0.2198, 0.9156], ["Tl", "2i", 0.1797, 0.7124, 0.2364], ["Tl", "2i", 0.3064, 0.8516, 0.8408], ["Tl", "2i", 0.4039, 0.038, 0.3554], ["Tl", "2i", 0.4037, 0.4344, 0.6533], ["Si", "2i", 0.0759, 0.9816, 0.5823], ["Si", "2i", 0.4118, 0.4287, 0.0125], ["Te", "2i", 0.0786, 0.0693, 0.2189], ["Te", "2i", 0.1846, 0.2001, 0.5941], ["Te", "2i", 0.1897, 0.5581, 0.9177], ["Te", "2i", 0.2777, 0.7738, 0.5245], ["Te", "2i", 0.37, 0.3798, 0.248], ["Te", "2i", 0.4947, 0.7973, 0.1081]], "relaxed_in": "r²SCAN+rVV10", "before_relaxation": {"source": "a calculated one from the Materials Project", "space_group": "P-1", "cell": {"a": 9.595, "b": 9.844, "c": 10.638, "alpha": 89.27, "beta": 83.83, "gamma": 79.24}, "sites": [["Tl", "2i", 0.0151, 0.3741, 0.3562], ["Tl", "2i", 0.1445, 0.2243, 0.9139], ["Tl", "2i", 0.1841, 0.713, 0.2389], ["Tl", "2i", 0.3089, 0.8456, 0.84], ["Tl", "2i", 0.3951, 0.04, 0.3541], ["Tl", "2i", 0.4024, 0.435, 0.6575], ["Si", "2i", 0.0746, 0.9829, 0.5815], ["Si", "2i", 0.4129, 0.4301, 0.0129], ["Te", "2i", 0.0765, 0.066, 0.2208], ["Te", "2i", 0.1797, 0.1989, 0.5942], ["Te", "2i", 0.1935, 0.5572, 0.9215], ["Te", "2i", 0.2739, 0.7786, 0.5269], ["Te", "2i", 0.3725, 0.3808, 0.2456], ["Te", "2i", 0.4989, 0.7917, 0.1084]]}}, "values": {"formation_energy_eV_per_atom": -0.309, "energy_above_hull_meV_per_atom": 0, "cohesive_energy_eV_per_atom": 3.08, "band_gap_eV": 1.2, "gap_is_direct": false, "least_direct_gap_eV": 1.22, "density_g_per_cm3": 7.29, "volume_Å3_per_atom": 33.33, "magnetic_order": "none", "formation_energy_with_spin_orbit_eV_per_atom": -0.256, "band_gap_with_spin_orbit_eV": 1.01, "least_direct_gap_with_spin_orbit_eV": 1.04, "dimensions_of_bonding": 3, "is_polar": false, "nearest_neighbours_Å": {"Si–Si": 2.34, "Si–Te": 2.5, "Tl–Te": 3.29}, "neighbours": {"Tl1": "5 Te at 3.31 to 3.60 Å and 1 Tl at 3.73 Å [1 more Te at 4.12 Å]", "Tl2": "5 Te at 3.36 to 3.73 Å, 2 Tl at 3.53 and 3.67 Å and 1 Si at 3.75 Å [1 more Te at 4.13 Å]", "Tl3": "6 Te at 3.34 to 3.67 Å and 1 Tl at 3.53 Å", "Tl4": "5 Te at 3.29 to 3.68 Å and 2 Tl at 3.56 and 3.67 Å [2 more Te at 4.24 to 4.28 Å]", "Tl5": "5 Te at 3.29 to 3.48 Å and 2 Tl at 3.56 and 3.69 Å [2 more Te at 4.10 to 4.20 Å]", "Tl6": "6 Te at 3.29 to 3.63 Å [TlTe₆ octahedron, uneven bonds, angles 74 to 116°; 1 more Te at 4.34 Å]", "Si1 and Si2": "1 Si at 2.34 Å and 3 Te at 2.50 to 2.53 Å [SiTe₃, with angles of 109, 110, 114 and 115°]", "Te1, Te2, Te5 and Te6": "1 Si at 2.50 to 2.52 Å and 5 Tl at 3.29 to 3.68 Å", "Te3 and Te4": "1 Si at 2.52 to 2.53 Å and 6 Tl at 3.29 to 3.73 Å"}, "shortest_distances_of_other_pairs_Å": {"Tl–Si": 3.71}, "lowest_mixture_of_other_formulas": [{"formula": "Tl4SiTe4", "space_group": "Cc", "share_of_atoms": 0.964, "formation_energy_eV_per_atom": -0.292, "structure_is_by_analogy": true}, {"formula": "Si", "share_of_atoms": 0.036}], "energy_above_that_mixture_meV_per_atom": -28}, "measured": ["Measured: density 7.37 g/cm³ (triclinic, X-ray density from lattice parameters)."], "notes_on_the_results": {"notes": ["Through its 5 to 6 Te, each Tl shares faces with 1 to 3 Tl, edges with 1 to 4 Tl and 1 to 2 Si, and corners with 10 to 14 Tl (Tl–Te–Tl 62 to 169°) and 1 to 4 Si. Through its 3 Te, each Si shares edges with 4 Tl, and corners with 8 Tl.", "No moments survive from a start with parallel spins.", "The band gap is indirect, from a point near k = (0.15, 0.53, −0.4) to a point near k = (0.16, 0.29, −0.04). At their nearest, the two edges' k-points lie 0.27 Å⁻¹ apart. The least direct gap lies at the zone-boundary point k = (0, 0.5, −0.5). Here k is in the reciprocal axes of the conventional cell.", "Its band edges weren't searched for again with spin–orbit coupling, so its gap with that may be too wide."]}, "run_times": {"relaxation_and_ground_state": ["The learned potential PET-MAD, first guess at the structure, which DFT may not use (28 atoms): 15 s on 4 vCPUs (AMD EPYC).", "Our DFT code, r²SCAN+rVV10 single point, 2 runs (28 atoms): 43 s (8 k-points) and 53 s (12 k-points, spin-polarised) on 4 vCPUs.", "Our DFT code, r²SCAN+rVV10 relaxation (28 atoms, 12 k-points, 8 steps): 2.4 min on 4 vCPUs (Intel Xeon Platinum 8259CL).", "Our DFT code, r²SCAN+rVV10 relaxation (28 atoms, 48 k-points, 2 steps): 4 s on one H100 GPU.", "Our DFT code, r²SCAN+rVV10 single point with band energies, 2 runs (28 atoms, 12 k-points): 31 s (bands at 69 k-points) and 33 s (bands at 52 k-points) on 16 vCPUs (AMD EPYC).", "Our DFT code, r²SCAN+rVV10 single point with band energies (28 atoms, 12 k-points, bands at 60 k-points): 4 s on one H100 GPU.", "Our DFT code, r²SCAN+rVV10+SOC single point with band energies (28 atoms, 8 k-points, bands at 15 k-points): 52 s on 16 vCPUs (AMD EPYC).", "Together these used 48 vCPU-minutes and 8 s of an H100."]}}